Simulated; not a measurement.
{"step": "CH3CHCH* → CH3CCH* + H*", "face": "NbSi₂(10-12)", "about": "Part of a network of reactions for the thermal atomic layer deposition of NbSi2 on itself. The slab was cut from the crystal at rev-vdW-DF2's lattice (a = 4.810, c = 6.607 Å), and is 7.6 Å thick, with its lowest 52% of atoms held and Si outermost. In rev-vdW-DF2 it had the lowest surface energy, by only 1 to 3%, of 24 endings of 6 low-index faces that aren't polar, each in its smallest cell, at chemical potentials midway between those of the film's equilibria with its two neighbouring solids. In rev-vdW-DF2's tests of this slab with Cl, CO and an adatom, a finer k-mesh than the energies' moved an energy of adsorption by up to 0.006 eV (0.5%), a wider cell (where the site was the same) by 0.01 eV (1.0%), and more held layers by 0.03 eV (2.5%), where the percentages are of those energies' mean size.", "method": "Plane-wave PAW DFT in our DFT code. rev-vdW-DF2 made the structures and vibrations, from starts that learned potentials proposed, and r²SCAN+rVV10, optB88-vdW and RPBE are single points on those structures. optB88-vdW is close kin to rev-vdW-DF2, so their agreement shows little, and RPBE has no dispersion, so it binds large fragments too weakly. A star marks what is adsorbed. Each fragment is alone in its cell on a clean face, where a film that grows is crowded and rough. Energies are electronic, with no zero-point energy unless they say so. The slab is Nb27Si60, with its lowest 45 atoms held, in a cell of 1.53 nm² by 25 Å, with a dipole correction. Its k-mesh is 2×2 shifted for structures and 3×3 shifted for energies, which are extrapolated from a Gaussian smearing of 0.2 eV. Each energy had a search for lower electronic states. rev-vdW-DF2's also tested for a magnet, and the other methods have spin only where it found one. Wavenumbers are with the slab held still, so by the reduced mass the stretch of a bond to one of its atoms is too low, by up to about half where that atom is much the lighter. Reactants and products are each at their lowest found, and apart, from runs that aren't among those timed here. Atoms count as bonded within 1.22 times the sum of their covalent radii plus 0.1 Å, and hollows of different stacking aren't told apart.", "search": "The learned potential PET-MAD began 18 scans and 40 guesses with the bonds half made, and refined the lowest, which it also tried at 24 other places. Another learned potential climbed from 32 copies of the lowest tops. DFT tried 4 of the lowest paths, and a lower one may exist. Moves between sites and conformers are taken to be faster than the step. One calculator jumped between all these structures, which is the likely cause of any warning on its trajectory's energy.", "known_errors": ["Against 15 barriers of small molecules on Ru, Rh, Ir and NiAl, derived from measurements (three are those of functionals that match molecular beams, one of them RPBE), the mean absolute error was 0.41 eV (46% of the mean size) in rev-vdW-DF2, 0.50 (55%) in r²SCAN+rVV10, 0.35 (39%) in optB88-vdW and 0.16 (18%) in RPBE. On average rev-vdW-DF2 put the 7 from the gas 0.56 eV (77%) too low, the 5 splittings on the surface 0.29 eV (31%) too low and the 3 recombinations 0.28 eV (22%) too high. In rev-vdW-DF2, 29 differences between them of over 0.2 eV (0.87 on average) were 58% off, and 86% had the right sign. So rev-vdW-DF2 missed our pass mark (0.2 eV and 25%, with differences under 50% off and 85% right in sign). RPBE met it. Trends between faces are barely tested. No measured case had a halogen, a precursor or a large ligand, or was on Mo or a silicide.", "A random 162 steps were searched again on PET-MAD alone, about three times as hard and from another seed. In rev-vdW-DF2 its top was over 0.1 eV lower (about 14% of a typical barrier) in 24, and that much higher in 11. Only 10 of the lower ones were converged saddles that lead to the products, and those were at most 0.5 eV lower.", "As a test of the program alone, VASP made r²SCAN+rVV10 single points on the same structures for 1099 steps of smaller fragments without spin. Its barriers differed from our DFT code's by a mean 0.004 eV (0.6% of their mean size), and by at most 0.03."], "outcome": "The top is a saddle that was converged on DFT's forces, with a negative curvature along its mode. DFT relaxations from its two sides gave the structures before and after it. Those could stop at 0.05 eV/Å, so either may be a shelf and no true minimum.", "top_above_the_reactants_eV": {"rev-vdW-DF2": 0.69, "r²SCAN+rVV10": 0.66, "optB88-vdW": 0.78, "RPBE": 0.81, "range": "0.15 eV, 20% of their mean size (0.12 eV without RPBE)"}, "reaction_energy_eV": {"rev-vdW-DF2": -0.11, "r²SCAN+rVV10": -0.24, "optB88-vdW": -0.08, "RPBE": -0.01, "range": "0.23 eV, 209% of their mean size (0.16 eV without RPBE)", "signs": "too near zero to tell"}, "rates": {"about": "By transition-state theory, at kT/h over the highest in free energy of the top and the two sides, with no tunnelling, diffusion or count of equivalent paths. Where two fragments meet, a constant is per site, and is to be multiplied by both coverages. The adsorbate's atoms vibrate harmonically on a rigid slab, with imaginary modes and those under 50 cm⁻¹ raised to that, which understates the entropy of what is loosely bound.", "°C": [200, 300, 400], "forward": {"rev-vdW-DF2_zero_point_change_to_the_top_eV": -0.15, "rev-vdW-DF2_prefactor_over_the_top_at_300_°C_per_s": "1.1e+12", "log10_rate_constant_per_s": {"rev-vdW-DF2": [6.3, 7.3, 8.0], "r²SCAN+rVV10": [6.5, 7.5, 8.2], "optB88-vdW": [5.3, 6.5, 7.4], "RPBE": [4.9, 6.2, 7.1], "range": [1.6, 1.3, 1.1], "range_without_RPBE": [1.2, 1.0, 0.8]}}, "backward": {"rev-vdW-DF2_zero_point_change_to_the_top_eV": -0.02, "rev-vdW-DF2_prefactor_over_the_top_at_300_°C_per_s": "4.5e+12", "log10_rate_constant_per_s": {"rev-vdW-DF2": [4.4, 5.8, 6.9], "r²SCAN+rVV10": [3.1, 4.8, 6.0], "optB88-vdW": [3.7, 5.3, 6.4], "RPBE": [4.1, 5.6, 6.7], "range": [1.3, 1.0, 0.9], "range_without_RPBE": [1.3, 1.0, 0.9]}}}, "in_rev-vdW-DF2": {"apart": {"CH3CHCH*": "C to 1 Nb and 1 Si; C to 1 Nb", "CH3CCH*": "C to 1 Nb and 1 Si (×2)", "H*": "H to 1 Nb and 1 Si"}, "along_the_path": {"before": {"eV_against_the_top_on_the_structures_mesh": -0.17, "parting_C3–H4_Å": 1.17, "bonded": "C to 1 Nb and 1 Si (×2); H to 1 Nb"}, "top": {"eV_against_the_top_on_the_structures_mesh": 0.0, "parting_C3–H4_Å": 1.57, "bonded": "C to 1 Nb and 1 Si (×2); H to 1 Nb"}, "after": {"eV_against_the_top_on_the_structures_mesh": -0.5, "parting_C3–H4_Å": 2.53, "bonded": "C to 1 Nb and 1 Si (×2); H to 2 Nb"}}, "at_the_top": {"bonds_to_the_slab_Å": {"C1–Si(s)": [1.86], "C1–Nb(s)": [2.34], "C3–Si(s)": [1.94], "C3–Nb(s)": [2.36], "H4–Nb(s)": [1.85]}, "own_bonds_Å": {"C1–H2": 1.1, "C1–C3": 1.46, "C3–C5": 1.52, "C5–H6": 1.1, "C5–H7": 1.1, "C5–H8": 1.1}, "bader_charge_e": -1.71, "bader_charges_e": {"C1": -0.94, "H2": 0.04, "C3": -0.73, "H4": -0.18, "C5": 0.04, "H6": 0.01, "H7": 0.01, "H8": 0.02}, "work_function_eV": {"clean": 4.98, "with_it": 4.64}, "d_band_centre_of_the_bonded_atoms_when_clean_eV": 0.64, "largest_move_of_a_slab_atom_Å": 0.46, "wavenumbers_cm-1": "787i 144 187 238 295 366 408 462 659 740 775 935 1015 1033 1153 1192 1354 1428 1433 1622 2924 2994 3001 3009", "structure_Å": "C1 0.00 0.00 1.22; H2 0.64 0.46 1.99; C3 -1.41 0.38 1.28; H4 -1.57 1.77 0.55; C5 -1.92 0.98 2.58; H6 -2.89 1.48 2.45; H7 -1.20 1.71 2.98; H8 -2.04 0.17 3.32; Nb(s) -0.51 1.08 -0.79; Si(s) 0.77 -1.12 -0.04; Si(s) -2.74 -0.36 0.08"}}, "run_times": ["a search for a fragment's poses with the learned potential PET-MAD (95 atoms): 426 s on 16 vCPUs (AMD EPYC).", "a search for a step's saddles with the learned potential PET-MAD (95 atoms): 788 s on 16 vCPUs (Intel Xeon).", "rev-vdW-DF2 search for a saddle and its ends in our DFT code, with the learned potential PET-MAD choosing the steps, 2 runs (95 atoms): 511 to 738 s each on 16 vCPUs (AMD EPYC, Intel Xeon).", "rev-vdW-DF2 relaxation of a slab in our DFT code (87 atoms): 33 s on 16 vCPUs (AMD EPYC).", "rev-vdW-DF2 single point on a slab in our DFT code, with a search for lower electronic states, 3 runs (87 to 95 atoms): 16 to 455 s each on 16 vCPUs (AMD EPYC, Intel Xeon).", "r²SCAN+rVV10 single point on a slab in our DFT code, with a search for lower electronic states, 2 runs (87 to 95 atoms): 89 to 124 s each on 16 vCPUs (AMD EPYC).", "optB88-vdW single point on a slab in our DFT code, with a search for lower electronic states, 2 runs (87 to 95 atoms): 48 to 89 s each on 16 vCPUs (AMD EPYC, Intel Xeon).", "RPBE single point on a slab in our DFT code, with a search for lower electronic states, 2 runs (87 to 95 atoms): 24 to 58 s each on 16 vCPUs (AMD EPYC, Intel Xeon).", "searches for saddles and their ends with a learned potential, and not DFT (95 atoms): 16 s on one shared H100.", "rev-vdW-DF2 force constants of an adsorbate by finite differences in our DFT code, 2 runs (95 atoms): 942 to 1,229 s each on 16 vCPUs (Intel Xeon)."]}